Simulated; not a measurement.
{"formula": "Tl2Sn3Se6", "space_group": "C2/m", "property": "band gap", "method": {"name": "HSE06, without phonons or spin–orbit coupling", "program": "dft", "known_error": "In our tests HSE06 closed several narrow gaps, of up to 0.3 eV, and an optical one of 0.75 eV. A zero can also be false where the real crystal has a lower symmetry."}, "notes": ["The calculation keeps the crystal's symmetry, so it could miss a gap that needs orbitals or charges to order, or atoms to pair."], "structure": {"cell": {"a": 6.808, "b": 11.975, "c": 8.038, "beta": 107.55}, "sites": [["Tl", "4g", 0, 0.1675, 0], ["Sn", "2c", 0, 0, 0.5], ["Sn", "4h", 0, 0.3314, 0.5], ["Se", "4i", 0.2592, 0, 0.2903], ["Se", "8j", 0.2406, 0.1609, 0.7102]], "relaxed_in": "r²SCAN+rVV10", "starting_structure": "a calculated one from the Alexandria database"}, "values": {"band_gap_eV": 0.0, "band_gap_with_spin_orbit_eV": null}, "ground_state": {"method": "r²SCAN+rVV10", "program": "dft", "energy_above_hull_meV_per_atom": 43, "band_gap_eV": 0.0, "band_gap_with_spin_orbit_eV": 0.0, "magnetic_order": "none"}, "notes_on_the_results": {"notes": ["HSE06 with spin–orbit coupling wasn't run, since so plain a metal would have no gap with it either."]}, "run_times": {"this_property": ["HSE06 single point with band energies (11 atoms, 48 k-points, bands at 11 k-points): 52 s on 16 vCPUs (Intel Xeon)."]}}